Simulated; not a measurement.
{"formula": "Pb2WO5", "space_group": "C2/m", "property": "band gap under pressure", "method": {"name": "r²SCAN, from cells of slightly less and more volume with the shape and atoms relaxed, at 0 K", "program": "dft", "known_error": "In our tests of r²SCAN on nine mostly stiff crystals without moments, the gap's dE/d ln V was on average 1.0 eV from the measured one and its dE/dP 7 meV per GPa, though a soft crystal's error per GPa can be many times that."}, "notes": ["The slopes leave out spin–orbit coupling, which can change them.", "The remaining notes are on the crystal's structure and ground state.", "In a wide-gap oxide of Ti, V, Nb, Ta, Mo or W, the gap in r²SCAN is typically 0 to 15% below the measured edge of absorption, by our tests.", "With spin–orbit coupling a gap in r²SCAN is usually too narrow, so it needn't be nearer the real one than the gap without."], "caution": "Some of these results are doubtful; see the notes after them.", "structure": {"cell": {"a": 14.28, "b": 5.835, "c": 7.381, "beta": 113.32}, "sites": [["Pb", "4i", 0.0111, 0, 0.253], ["Pb", "4i", 0.3649, 0, 0.8864], ["W", "4i", 0.3315, 0, 0.3396], ["O", "4g", 0, 0.2471, 0], ["O", "4i", 0.2008, 0, 0.304], ["O", "4i", 0.411, 0, 0.599], ["O", "8j", 0.1446, 0.2568, 0.7801]], "relaxed_in": "r²SCAN", "starting_structure": "a calculated one from the Materials Project"}, "values": {"gap_slope_with_pressure_meV_per_GPa": -102, "gap_slope_with_log_volume_eV": 3.4, "least_direct_gap_slope_with_log_volume_eV": 0.83, "hydrostatic_bulk_modulus_GPa": 33.5}, "ground_state": {"method": "r²SCAN", "program": "dft", "energy_above_hull_meV_per_atom": 5, "band_gap_eV": 3.36, "band_gap_with_spin_orbit_eV": 3.24, "magnetic_order": "none"}, "notes_on_the_results": {"notes": ["With 2% less and more volume (steps of 0.02 in ln V), and the shape and atoms relaxed, the pressure changes by +0.70 and −0.64 GPa, which is a bulk modulus of 33.5 GPa. Each 1% of volume changes a by 0.24%, b by 0.23% and c by 0.36%, and the angles too.", "The r²SCAN gap changes by −65 meV when squeezed and by +71 meV when stretched, so dE/d ln V is 3.40 eV and dE/dP is −101.7 meV per GPa.", "The least direct gap changes by −13 meV when squeezed and by +20 meV when stretched, so its dE/d ln V is 0.83 eV and its dE/dP is −24.7 meV per GPa.", "A slope of under 1 eV in the volume is within the method's error, so even its sign is unsure."]}, "run_times": {"this_property": ["r²SCAN relaxation in a fixed cell, 9 runs (16 atoms, 135 k-points): from 12 s (1 step) to 28 s (6 steps) on 16 vCPUs (AMD EPYC), summing to 3.2 min.", "r²SCAN single point with band energies, 3 runs (16 atoms): from 7 s (48 k-points, bands at 53 k-points) to 8 s (36 k-points, bands at 50 k-points) on 16 vCPUs (AMD EPYC), summing to 23 s.", "Together these used 57 vCPU-minutes."]}}